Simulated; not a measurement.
{"formula": "HfNbB4", "space_group": "P6/mmm", "property": "Bader charges", "method": {"name": "r²SCAN, with Bader's analysis of the density", "program": "our DFT code", "known_error": "In our tests on over 100 crystals, our DFT code's and VASP's mean charges of an element differed by 0.01 e in the median, and by about 0.3 e at most, in perchlorates, where our DFT code's match a calculation with all the electrons."}, "notes": ["A Bader charge is not an oxidation state: in a salt it's usually smaller, and in an alloy it also counts how the atoms share the space.", "Our own script averages the atoms' charges, and gives any maximum of the density on a bond between two like atoms of a non-metal or metalloid to those atoms.", "Electrons between the atoms, as in an electride, count as an atom's unless the density has a maximum there.", "The values leave out spin–orbit coupling."], "values": {"mean_charges_e": {"Hf": 1.68, "Nb": 1.42, "B": -0.77}, "mean_basin_volumes_Å3": {"Hf": 11.3, "Nb": 11.6, "B": 8.6}}, "structure": {"cell": {"a": 3.12, "c": 6.788}, "sites": [["Hf", "1a", 0, 0, 0], ["Nb", "1b", 0, 0, 0.5], ["B", "4h", "1/3", "2/3", 0.2543]], "relaxed_in": "r²SCAN", "starting_structure": "a calculated one from the Alexandria database"}, "ground_state": {"method": "r²SCAN", "program": "our DFT code", "energy_above_hull_meV_per_atom": 0, "magnetic_order": "none"}, "run_times": {"this_property": ["Our DFT code, r²SCAN single point with Bader charges (6 atoms, 2,048 k-points): 18 s on 4 vCPUs (AMD EPYC)."]}}